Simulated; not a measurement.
{"formula": "CaYCuSe2S", "space_group": "Cmcm", "property": "orbital make-up of the electronic states", "method": {"name": "r²SCAN, with Löwdin's projections of the states", "program": "our DFT code", "known_error": "In our tests on 61 crystals, our DFT code and VASP agreed within 0.05 eV on a centre and 1 point on a share nine times in ten, but another choice of orbitals often changes a share by 10 to 60% of itself, and typically moves a centre by 0.1 eV, or by 0.3 for an early metal's d and 0.7 for a metal's p."}, "notes": ["Our DFT code projects the states on free atoms' orbitals, made orthogonal by Löwdin's method, and our own script averages over energy, so counts and shares are approximate.", "A shell's centre is the mean energy of the middle 80% of its filled states, over all its element's atoms, and its marks are the means around their 10% and 90% points. Its count includes its share of the bonds, so a formally empty shell has one too.", "Energies are from the valence-band top, and states are counted down to −12 eV, or −17 for Y 4d, Se 4p and S 3p. A shell may have gaps between its marks, so its centre is a mean and needn't be a level. Weight in a distant band can pull a mark far out, and the centre too.", "The shares of the highest filled and the lowest empty state are means over any states that are degenerate with them. Those within 0.3 eV can differ, since a flatter band nearby can outweigh that state.", "The rest of the states lies in shells that aren't named, such as most elements' outer s, or in no orbital, as between the atoms. Most metals' empty p shells aren't projected on, so their neighbours' counts and shares take in part of that weight.", "The empty d shell of Ca is projected on for the shares, and not for the counts.", "The d shells of Ca and Y are wide enough to take in part of the neighbours' states, so their weight in the filled states can be too high.", "These states are calculated without spin–orbit coupling, which would split Se 4p.", "The remaining notes are on the crystal's structure and ground state.", "r²SCAN puts Cu's and Ag's filled d levels too high, so such a compound's gap is typically 0.6 to 1.1 eV too narrow, and can close."], "values": {"filled_shells": {"Y 4d": {"electrons_per_atom": 1.9, "centre_eV": null, "lower_mark_eV": null, "upper_mark_eV": -1.1}, "Cu 3d": {"electrons_per_atom": 9.7, "centre_eV": -2.0, "lower_mark_eV": -3.6, "upper_mark_eV": -0.8}, "Se 4p": {"electrons_per_atom": 4.9, "centre_eV": -2.66, "lower_mark_eV": -4.3, "upper_mark_eV": -0.8}, "S 3p": {"electrons_per_atom": 5.0, "centre_eV": -3.54, "lower_mark_eV": -5.0, "upper_mark_eV": -1.0}}, "shares_within_0.3_eV_of_the_valence_band_top_percent": {"Se 4p": 40, "Cu 3d": 34, "S 3p": 19, "Y 4d": 3, "Ca 3d": 1, "the rest": 3}, "shares_within_0.3_eV_of_the_conduction_band_bottom_percent": {"Y 4d": 59, "Ca 3d": 21, "Se 4p": 6, "Cu 3d": 5, "S 3p": 3, "the rest": 7}, "shares_of_the_highest_filled_state_percent": {"Se 4p": 51, "Cu 3d": 28, "S 3p": 17, "the rest": 3}, "shares_of_the_lowest_empty_state_percent": {"Y 4d": 58, "Ca 3d": 21, "Cu 3d": 6, "Se 4p": 4, "S 3p": 3, "the rest": 7}}, "structure": {"cell": {"a": 3.955, "b": 12.994, "c": 10.314}, "sites": [["Ca", "4c", 0, 0.2578, 0.25], ["Y", "4a", 0, 0, 0], ["Cu", "4c", 0, 0.5211, 0.25], ["Se", "8f", 0, 0.3546, 0.5721], ["S", "4c", 0, 0.92, 0.25]], "relaxed_in": "r²SCAN", "starting_structure": "a calculated one from the Open Quantum Materials Database"}, "ground_state": {"method": "r²SCAN", "program": "our DFT code", "energy_above_hull_meV_per_atom": 1, "magnetic_order": "none"}, "notes_on_the_results": {"notes": ["Part of Y 4d lies far down, among the s bands, which pull its lower mark down to −11.7 eV, and can pull its centre too, which comes out at −3.75 eV, so neither is given as a value."]}, "run_times": {"this_property": ["Our DFT code, r²SCAN single point with density of states, 2 runs (12 atoms, 147 k-points, 1,350-point k-mesh for the density of states): 26 to 33 s each on 16 vCPUs (AMD EPYC).", "Of these, the runs added for the analysis of the shells (methods run: r²SCAN) used 8.8 vCPU-minutes.", "Of these, the runs added for the analysis of the band edges (methods run: r²SCAN) used 6.9 vCPU-minutes.", "A calculation may also rest on runs that weren't added for it."]}}